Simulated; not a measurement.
{"formula": "LiInSnO4", "space_group": "Imma", "property": "Mössbauer parameters", "of": {"nucleus": "119Sn"}, "method": {"name": "r²SCAN", "program": "dft", "known_error": "In our tests its isomer shifts missed 27 measured ones by 0.12 mm/s on average, and its splittings were typically a quarter off, and too large for tin(II)."}, "notes": ["The parameters are for atoms at rest. Velocities are for the γ ray of 23.87 keV. The splitting has the sign of eQVzz, for the excited level's tabulated quadrupole moment Q of −132 mb (Stone, IAEA, INDC(NDS)-0833, 2021).", "The isomer shift is against CaSnO₃ or SnO₂, from the density at the nucleus by a straight line that is fitted to the measured shifts of 27 sites. How well it ranks similar crystals hasn't been tested.", "Spin–orbit coupling is left out, which can move the gradients at and beside In and Sn. In our tests it moved some heavy elements' by next to nothing, and Bi's in Bi₂Se₃ by over half.", "Where the asymmetry is near 1, the signs and Vzz's axis say little.", "The remaining notes are on the crystal's structure and ground state.", "The gap in r²SCAN is typically 20 to 30% too narrow, by our tests."], "values": {"sites": {"Sn": {"isomer_shift_mm_per_s": 0.28, "quadrupole_splitting_mm_per_s": 0.61, "Vzz_1e21_V_per_m2": -6.46, "asymmetry": 0.97, "Vzz_axis": "at 28° to its shortest bond (to O)"}}}, "structure": {"cell": {"a": 6.255, "b": 6.363, "c": 8.957}, "sites": [["Li", "4e", 0, 0.25, 0.6116], ["In", "4a", 0, 0, 0], ["Sn", "4c", 0.25, 0.25, 0.25], ["O", "8h", 0, 0.0292, 0.2453], ["O", "8i", 0.2346, 0.25, 0.0195]], "relaxed_in": "r²SCAN", "starting_structure": "a calculated one from the Alexandria database"}, "ground_state": {"method": "r²SCAN", "program": "dft", "energy_above_hull_meV_per_atom": 29, "magnetic_order": "none"}, "notes_on_the_results": {"notes": ["By Löwdin's projections, Sn's valence shell holds 0.83 s and 1.48 p electrons, of which the p orbital along the axis of Vzz holds 0.50 electrons, and the two across it 0.49 each on average. These counts move charge from anions to cations, so they compare only between sites with like neighbours, and to about 0.03 electron. In our tests an imbalance of under 0.2 electron followed the gradient poorly. In a few test crystals an s electron was worth about +3.6 mm/s of shift, and a p electron −0.4."]}, "run_times": {"this_property": ["r²SCAN single point with electric field gradients (14 atoms, 6×6×6 k-mesh): 19 s on 4 vCPUs (Intel Xeon).", "r²SCAN single point (14 atoms, 6×6×6 k-mesh): 25 s on 4 vCPUs (Intel Xeon).", "Together these used 2.9 vCPU-minutes."]}}